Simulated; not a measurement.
{"formula": "Rb2CrCl4", "space_group": "I4/mmm", "property": "orbital make-up of the electronic states", "method": {"name": "r²SCAN+U+rVV10 (U = 1 eV on Cr), with Löwdin's projections of the states", "program": "our DFT code", "known_error": "In our tests on eleven compounds of Cr to Ni, VASP's U, which acts on other orbitals than our DFT code's, gave the d states 1 to 9 points more of the valence edge, in one made the lowest empty state another band's, and moved the d states' centre up by up to 0.4 eV and the anion's p down by up to 0.6 in the five where those were compared, while another choice of orbitals often changes a share by 10 to 60% of itself."}, "notes": ["Our DFT code projects the states on free atoms' orbitals, made orthogonal by Löwdin's method, and our own script averages over energy, so counts and shares are approximate.", "A shell's centre is the mean energy of the middle 80% of its filled states, over all its element's atoms, and its marks are the means around their 10% and 90% points. Its count includes its share of the bonds, so a formally empty shell has one too.", "Energies are from the Fermi level, and states are counted down to −17 eV. A shell may have gaps between its marks, so its centre is a mean and needn't be a level. Weight in a distant band can pull a mark far out, and the centre too.", "The U lowers the filled states of the shell that it acts on and raises the empty ones, so these figures depend on its size.", "Densities of states are of both spins, and are converged to about 5%, except beside narrow peaks and in dips. Those at the Fermi level are averaged over about 0.1 eV, so beside a steep edge they take in its tail.", "The empty d shell of Rb isn't projected on, though those of Ca, Sr and Ba are. So the other atoms' figures take in part of that weight, and can read up to about a fifth higher than they would beside one of those three.", "The rest of the states lies in shells that aren't named, such as most elements' outer s, or in no orbital, as between the atoms. Most metals' empty p shells aren't projected on, so their neighbours' counts and shares take in part of that weight.", "These states are calculated without spin–orbit coupling, which would split Rb 4p.", "The remaining notes are on the crystal's structure and ground state.", "r²SCAN+U+rVV10 can choose the wrong magnetic order, or give one to a crystal that really has none."], "caution": "The crystal's structure or ground state is in some doubt; see the notes after the results.", "structure": {"cell": {"a": 5.009, "c": 15.768}, "sites": [["Rb", "4e", 0, 0, 0.36], ["Cr", "2a", 0, 0, 0], ["Cl", "4c", 0, 0.5, 0], ["Cl", "4e", 0, 0, 0.1547]], "relaxed_in": "r²SCAN+U+rVV10 (U = 1 eV on Cr)", "starting_structure": "a calculated one from the Materials Project"}, "values": {"filled_shells": {"Rb 4p": {"electrons_per_atom": 6.0, "centre_eV": -11.86, "lower_mark_eV": -11.9, "upper_mark_eV": -11.8}, "Cr 3d": {"electrons_per_atom": 4.6, "centre_eV": -2.96, "lower_mark_eV": -5.6, "upper_mark_eV": -1.1}, "Cl 3p": {"electrons_per_atom": 5.7, "centre_eV": -4.59, "lower_mark_eV": -6.0, "upper_mark_eV": -3.5}}, "states_at_the_fermi_level_per_eV_per_atom": 0.1, "mean_states_per_eV_per_atom_in_ranges_from_the_fermi_level": {"−1.5 to 0 eV": 0.087, "−0.3 to 0 eV": 0.097, "0 to 0.3 eV": 0.12, "0 to 1.5 eV": 0.095}, "shares_at_the_fermi_level_percent": {"Cr 3d": 70, "Cl 3p": 22, "the rest": 8}, "states_at_the_fermi_level_per_eV_per_atom_of_its_element": {"Cr 3d": 0.51, "Cl 3p": 0.04}}, "ground_state": {"method": "r²SCAN+U+rVV10", "program": "our DFT code", "energy_above_hull_meV_per_atom": 11, "magnetic_order": "ferromagnetic", "kind_of_order_is_decided_in_this_method": false}, "notes_on_the_results": {"notes": ["Within 1.5 eV of the Fermi level the density of states, per eV and atom and averaged over about 0.1 eV, is highest (0.33) at +0.65 eV. It stays above half of that from +0.43 to +0.72 eV. Within 1.5 eV of the Fermi level it is lowest (0.000) at the upper end of that range.", "The remaining notes are on the crystal's structure and ground state.", "The crystal lies 11 meV per atom above another structure of this formula, one from the Materials Project in space group Cmce.", "The magnetic order is undecided, since the lowest states are too close to rank with confidence.", "The Cr ions lie on a symmetry axis and, by a rough count from the net moment, may have their d level partly filled, and no run started from a Jahn–Teller distortion that alternates from ion to ion. So r²SCAN+U+rVV10 could have missed a gap that needs such a distortion, or an order of the orbitals or charges.", "The electrons with a U may settle in several states, and this is the lowest that a search found in this cell.", "The crystal comes out as a metal with its U, which suits insulators: a U favours moments, and an order of charges or orbitals that would open a gap can be missed."]}, "run_times": {"this_property": ["Our DFT code, r²SCAN+U+rVV10 single point with density of states (7 atoms, 8×8×8 k-mesh, 14×14×14 k-mesh for the density of states, spin-polarised): 37 s on 16 vCPUs (AMD EPYC)."]}}